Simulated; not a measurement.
{"formula": "Tl5Nb2S4Br9", "space_group": "Immm", "property": "refractive index and optical absorption", "method": {"name": "r²SCAN+rVV10 by independent particles, moved to HSE06's gap, without excitons, local fields, phonons or spin–orbit coupling", "program": "dft", "known_error": "In our tests on 54 crystals with direct gaps over 1.2 eV, it missed the refractive index measured below the gap by 3% on average, while Abbe numbers were about a quarter too high, and absorption near the edge was often only half the measured."}, "notes": ["If p, d or f levels of Tl form a band edge, spin–orbit coupling mixes them, which can brighten a weak or forbidden transition, though not one that parity forbids, and can shrink the spread between polarisations.", "The onsets share the error of HSE06's gap. We have no test on such crystals, and in our tests on other compounds of early transition metals HSE06 was usually wider than the measured gap, mostly an edge of absorption, by 0.4 to 1.0 eV.", "In our tests on five halides of Tl or Pb, HSE06's gap with the coupling was 0.4 to 1.0 eV narrower than the measured one.", "Coordinates of k are in the reciprocal axes of the conventional cell.", "The remaining notes are on the crystal's structure and ground state.", "The gap in r²SCAN+rVV10 is typically 20 to 30% too narrow, by our tests."], "structure": {"cell": {"a": 7.139, "b": 10.101, "c": 15.888}, "sites": [["Tl", "2a", 0, 0, 0], ["Tl", "8l", 0, 0.282, 0.3364], ["Nb", "4j", 0.5, 0, 0.4098], ["S", "8n", 0.2496, 0.4003, 0], ["Br", "2b", 0, 0.5, 0.5], ["Br", "8l", 0, 0.2342, 0.1353], ["Br", "8m", 0.2494, 0, 0.2839]], "relaxed_in": "r²SCAN+rVV10", "starting_structure": "a calculated one from the Materials Project"}, "values": {"refractive_index_at_long_wavelengths": 2.34, "electronic_permittivity": 5.47, "refractive_index_at_589_nm": 2.47, "refractive_index_at_589_nm_by_polarisation": {"along a": 2.4, "along b": 2.45, "along c": 2.57}, "birefringence_at_long_wavelengths": 0.125, "birefringence_at_589_nm": 0.173, "abbe_number": null, "onset_of_direct_absorption_at_1_per_μm_eV": 3.09, "onset_above_band_gap_eV": 0.49, "onset_of_direct_absorption_at_10_per_μm_eV": 3.65, "direct_absorption_at_589_nm_per_μm": 0, "efficiency_of_an_ideal_solar_cell_0.5_μm_thick_by_direct_absorption_percent": 4.2}, "ground_state": {"method": "r²SCAN+rVV10", "program": "dft", "energy_above_hull_meV_per_atom": 4, "magnetic_order": "none"}, "notes_on_the_results": {"notes": ["Every transition is moved up by 0.74 eV, which makes the least direct gap 2.62 eV, as in HSE06. That is also its band gap, to within 0.02 eV.", "The transition across r²SCAN+rVV10's least direct gap, at the zone-boundary point k = (0.5, 0.5, 0), is forbidden or nearly so: its Kane energy 2|p|²/m is under 0.01 eV. The first transition at that point whose mean Kane energy is 1 eV or more lies 1.28 eV higher.", "Direct absorption that is under 1 per μm, but can still matter in a thick piece, begins at the least direct gap of 2.62 eV.", "Some polarisation reaches 1 per μm at 2.90 eV, and at 3.57 eV all of them do, a spread of 0.66 eV. By axis, it is first reached at 3.57 eV along a, 3.13 eV along b and 2.90 eV along c.", "Up to 10 eV, the mean ε₂, smoothed, has a peak of 9.7 at 6.2 eV.", "The mean index rises by 0.1201 from 656 to 486 nm, for an Abbe number of 12.3, which doesn't count, since the crystal absorbs at or near those wavelengths.", "Sunlight (AM1.5G) offers 5.0 mA/cm² above the band gap of 2.60 eV, of which a film 500 nm thick on a mirror, with no reflection at its front, absorbs 2.0. With only the radiative loss of a perfect absorber with that gap, a film's efficiency would be 4.2%.", "Spin–orbit coupling, which is left out, narrows the band gap by 0.05 eV, but hardly changes the least direct one."]}, "run_times": {"this_property": ["HSE06 single point (20 atoms, 32 k-points): 30 s on 32 vCPUs (AMD EPYC).", "r²SCAN+rVV10 single point with independent-particle optics, 2 runs (20 atoms, 32 k-points): 52 s (1 k-point for the optics, 47 empty bands) and 12 min (111 empty bands) on 4 vCPUs (AMD EPYC).", "Together these used 67 vCPU-minutes."]}}